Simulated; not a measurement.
{"formula": "Li2BiPuS4", "space_group": "P2/m", "property": "orbital make-up of the electronic states", "method": {"name": "r²SCAN, with Löwdin's projections of the states", "program": "our DFT code", "known_error": "In our tests on 61 crystals, our DFT code and VASP agreed within 0.05 eV on a centre and 1 point on a share nine times in ten, but another choice of orbitals often changes a share by 10 to 60% of itself, and typically moves a centre by 0.1 eV, or by 0.3 for an early metal's d and 0.7 for a metal's p."}, "notes": ["Our DFT code projects the states on free atoms' orbitals, made orthogonal by Löwdin's method, and our own script averages over energy, so counts and shares are approximate.", "A shell's centre is the mean energy of the middle 80% of its filled states, over all its element's atoms, and its marks are the means around their 10% and 90% points. Its count includes its share of the bonds, so a formally empty shell has one too.", "Energies are from the valence-band top, and states are counted down to −12 eV, or −17 for Bi 6s, Bi 6p, Pu 6d and S 3p. A shell may have gaps between its marks, so its centre is a mean and needn't be a level. Weight in a distant band can pull a mark far out, and the centre too.", "In reality the 5f states of Pu are much changed by spin–orbit coupling and by correlation, which are left out, so their figures are only a rough guide.", "The shares of the highest filled and the lowest empty state are means over any states that are degenerate with them. Those within 0.3 eV can differ, since a flatter band nearby can outweigh that state.", "The rest of the states lies in shells that aren't named, such as most elements' outer s, or in no orbital, as between the atoms. Most metals' empty p shells aren't projected on, so their neighbours' counts and shares take in part of that weight.", "The d shell of Pu is wide enough to take in part of the neighbours' states, so its weight in the filled states can be too high.", "These states are calculated without spin–orbit coupling, which would split Bi 6p.", "The remaining notes are on the crystal's structure and ground state.", "A partly filled 5f shell has several states in r²SCAN, and a calculation can end in one that is up to 0.1 eV per atom above the lowest, with another gap and another ranking of the magnetic orders.", "r²SCAN puts the filled 5f levels of plutonium too high and the empty ones too low, so the real gap may be much wider than r²SCAN's.", "The ground state's two gaps alone don't show whether spin–orbit coupling has inverted the bands.", "With spin–orbit coupling a gap in r²SCAN is usually too narrow, unless the bands are inverted, so it needn't be nearer the real one than the gap without.", "r²SCAN can choose the wrong magnetic order, or give one to a crystal that really has none."], "caution": "The crystal's structure or ground state is in some doubt; see the notes after the results.", "values": {"filled_shells": {"Bi 6s": {"electrons_per_atom": 2.0, "centre_eV": -10.32, "lower_mark_eV": -14.0, "upper_mark_eV": -2.1}, "Bi 6p": {"electrons_per_atom": 2.1, "centre_eV": null, "lower_mark_eV": null, "upper_mark_eV": -3.0}, "Pu 6d": {"electrons_per_atom": 2.1, "centre_eV": null, "lower_mark_eV": null, "upper_mark_eV": -2.0}, "Pu 5f": {"electrons_per_atom": 5.3, "centre_eV": -0.55, "lower_mark_eV": -2.2, "upper_mark_eV": 0.0}, "S 3p": {"electrons_per_atom": 4.8, "centre_eV": -2.87, "lower_mark_eV": -4.5, "upper_mark_eV": -1.6}}, "shares_within_0.3_eV_of_the_valence_band_top_percent": {"Pu 5f": 91, "S 3p": 7, "Bi 6p": 1, "the rest": 1}, "shares_within_0.3_eV_of_the_conduction_band_bottom_percent": {"Pu 5f": 87, "S 3p": 8, "Bi 6p": 2, "Pu 6d": 1, "the rest": 2}, "shares_of_the_highest_filled_state_percent": {"Pu 5f": 74, "S 3p": 23, "Bi 6s": 2, "the rest": 1}, "shares_of_the_lowest_empty_state_percent": {"Pu 5f": 91, "S 3p": 6, "Pu 6d": 1, "the rest": 2}}, "structure": {"cell": {"a": 6.657, "b": 4.007, "c": 6.919, "beta": 110.63}, "sites": [["Li", "1a", 0, 0, 0], ["Li", "1f", 0, 0.5, 0.5], ["Bi", "1e", 0.5, 0.5, 0], ["Pu", "1g", 0.5, 0, 0.5], ["S", "2m", 0.2416, 0, 0.7438], ["S", "2n", 0.2447, 0.5, 0.2497]], "relaxed_in": "r²SCAN", "starting_structure": "a calculated one from the Alexandria database"}, "ground_state": {"method": "r²SCAN", "program": "our DFT code", "energy_above_hull_meV_per_atom": 7, "magnetic_order": "antiferromagnetic"}, "notes_on_the_results": {"notes": ["Part of Bi 6p lies far down, among the s bands, which pull its lower mark down to −12.2 eV, and can pull its centre too, which comes out at −5.06 eV, so neither is given as a value.", "Part of Pu 6d lies far down, among the s bands, which pull its lower mark down to −13.0 eV, and can pull its centre too, which comes out at −5.44 eV, so neither is given as a value.", "The remaining notes are on the crystal's structure and ground state.", "The ground state's moments on plutonium are the spins alone, without the orbital moments that spin–orbit coupling brings. The real moments on plutonium, and their order, may be quite different, or they may vanish."]}, "run_times": {"this_property": ["Our DFT code, r²SCAN single point with density of states (16 atoms, 4×4×4 k-mesh, 9×9×9 k-mesh for the density of states, spin-polarised): 82 s on 16 vCPUs (Intel Xeon)."]}}